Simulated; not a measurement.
{"title": "A matched pair for the selective deposition of HfO₂: Hf(MeCp)₂Me(OMe), with pyridine as the inhibitor, on Cu(111) and on HfO₂", "precursor": "Hf(MeCp)₂Me(OMe) [methoxo(methyl)bis(methylcyclopentadienyl)hafnium]", "inhibitor": "pyridine", "co-reactant": "H₂O [water]", "series": ["Selective deposition: each precursor, after pyridine, on two surfaces. The first is bare Cu(111), and the second is amorphous HfO₂ with 6.7 OH per nm²", "Selective deposition: Hf(MeCp)₂Me(OMe) [methoxo(methyl)bis(methylcyclopentadienyl)hafnium], after each inhibitor, on two surfaces. The first is bare Cu(111), and the second is amorphous HfO₂ with 6.7 OH per nm²"], "method": "Plane-wave PAW DFT, on periodic slabs. Learned potentials quenched any glass and proposed the poses and paths, and r²SCAN+rVV10 refined the lowest, so it gives the structures, bond lengths and charges. The other functionals' energies are single points on those structures, with hybrids only where the slab has a gap. A lower pose or path may exist, and only a few sorts of first reaction were searched. On a layer those were up to three sorts at what is left of the surface, and one attack on the inhibitor.", "known_errors": "Such calculations failed our test of whether they predict a measured selectivity. A kinetic rule, which we fixed beforehand, turned their energies into a call of growth on one surface, on the other, or with no selectivity. It was right for 22 of 50 published cases (44%), where always saying “no selectivity” is right for 25. Of the 25 selective cases it got 6 and had 3 backwards, and it called 9 of the other 25 selective. Where all the functionals agreed it was right for 19 of 38. On 24 further cases it got 11, as does that same guess. This tests the slabs, the energies and that rule together, and says nothing of any one energy's accuracy. The simpler comparisons of rates that are given here weren't tested themselves, and neither they nor the methods' agreement should be read as a forecast of whether or where a film grows. Each surface is one small, ideal patch, which is taken to stay as it is. A rate is that of the most reactive site that was found, however scarce, so a face with few such sites can seem as reactive as one with many. Steps, grain boundaries, dirt, later reactions, the precursor's decomposition in the gas and the growth of nuclei are left out, so a ratio of first steps' rates isn't a film's selectivity. This method's transition states missed our check against measurements: r²SCAN+rVV10 put 18 of 19, mostly of small molecules on silicon and metals, lower against the gas than experiments do, and was off by 0.38 eV on average (76% of their mean size, or 3.7 decades in a rate at 250 °C), and rev-vdW-DF2 by 0.30 eV (59%). A second check judged r²SCAN+rVV10's mean errors by pass marks that we fixed beforehand. Its measurements are mostly of small molecules, and its desorptions mostly of weakly bound ones, near 200 K. The 55 free-energy barriers to desorption from metals were 22% off, mostly too high, which passes, but is no better than guessing one value for all (rev-vdW-DF2 was 30% off, mostly too low, and misses). Without Au and Ag r²SCAN+rVV10's error is 32%, which would miss. The 31 on bare oxides and graphite were 18% off, which passes (rev-vdW-DF2 was 29% off, and misses). The 20 prefactors of desorption were 1.5 decades off, mostly too high, which only just passes, but is no better than guessing one value for all. The 16 free-energy barriers to a first reaction on metals were 26% off, mostly too low, which misses (rev-vdW-DF2 was 26% off, mostly too low, and misses). The 14 free-energy barriers to a layer's decomposition on metals were 51% off, mostly too high, which misses, and is no better than guessing one value for all (rev-vdW-DF2 was 50% off, and misses). The worst was four times too high, in a perfect layer that left its fragments no free site, and 3 more layers gave no value. The 10 chances that a precursor reacts at a collision were 4.2 decades off, too high in 8, which misses, and is no better than guessing one value for all (rev-vdW-DF2 was 4.0 decades off, too high in 8, and misses). About half of those references are our estimates from the dose that saturates a face, whereas the calculation is for its best site. The 12 chances that H₂ or CH₄ reacts at a collision with a metal were 1.6 decades off, too high in 12, which passes (rev-vdW-DF2 was 1.0 decades off, too high in 10, and passes). The 43 full layers' densities were 27% off, which misses. On metals the outcome was right for 42 of 43 molecules that react on heating, and 18 of 27 that leave whole, which misses. Another 5 of its slowest cases hadn't ended. No rate was checked for a precursor of Mo, Ru or Hf, on a native oxide, or for any precursor on a layer.", "definitions": "Energies are electronic ones, in eV, with no zero-point term. A binding energy, a top and a reaction energy count from the surface and the molecule apart, and are negative where they lie lower. A reaction's top is its highest saddle, or what stands in for one, and its products may lie higher still. Its barrier is that top above the whole molecule's bound state, as it's given. No barrier was searched between that state and the gas or a path's start, so the desorption barrier is taken as the binding's size. A reaction's values are those of the site where its path was followed, and its product may lie lower at another. A table of the fastest reaction's rates takes each method's own fastest at each temperature. But on a layer each reaction's way in from the gas was followed too, and gives the top where it's the harder step. A layer's loss counts from the intact layer, with any co-reactant apart. It's that of one of the better-held molecules, so a weaker one may go sooner, and the last ones later. A method that has no value for it is given r²SCAN+rVV10's in the fates. Those and the uptakes are a freshly dosed layer's, before any co-reactant. A star marks what is bound to the surface, and ·H a molecule or ligand that has taken up a hydrogen.", "rates": {"about": "Rates are by transition-state theory, from each named method's energies on r²SCAN+rVV10's structures, with a value for each temperature. The spread is the range of the methods' logarithms. rev-vdW-DF2 and optB88-vdW are close kin, so their agreement shows little. Gases are ideal, with their translation, rigid rotation, symmetry number and spin. Calculated vibrations are r²SCAN+rVV10's harmonic ones, of the whole molecule and of the surface's light atoms that it engages. A small imaginary one counts as real, and any under 50 cm⁻¹ is raised to that. Estimated vibrations come from a rule of ours, which turns a gas's rigid motions into soft vibrations and is fitted to calculated ones, so their prefactors are only typical ones. On 919 calculated states, most of them outside that fit, it misses the free energy's thermal part by 12% on average (about 13-fold in a rate at 280 °C), and by far more with bulky ligands, so it's shifted to match a like calculated state where there is one. For a bulky precursor that is bonded or reacting on an insulator's layer, that shift instead comes from fits of ours to how tightly its structure is held, made on about 4,000 calculated states. With each face left out in turn, they miss those states' thermal part by 5% on average (about threefold in a rate at 250 °C). They're less sure in the most crowded states, and at a top that is no saddle. On a conductor's layer the same fits are used, and are less sure, since they were made on insulators. They're corrected there by half of their mean miss on the clean face, for that precursor or else for others. Every site is taken to cover 0.2 nm², to match the calculated one, to ignore its neighbours and to trap each molecule that strikes it while it's empty. Desorption follows from that by detailed balance. “At once” marks a constant over kT/h, about 10¹³ s⁻¹, where this theory fails and no spread is given. A reaction's rate is how fast an unreacted site is converted for good, if that were its only reaction. A product can fall back until its by-product leaves, or until a further step uses it up, which is assumed to take a second. Only the time that a site spends unreacted is counted, so a rate can exceed that step's. A layer's group that leaves as a molecule counts as lost only once it's in the gas. An H atom that splits off an arriving molecule on a metal is assumed not to return. The rate includes the wait for a molecule, so it can't exceed the collisions, and methods that all reach that limit may still differ on the barrier. Tunnelling, other conformers and a weakly bound molecule's free gliding are left out, so the spread isn't the whole error. These are single steps on an ideal face, and not rates of growth.", "celsius": [150, 250, 350], "pressures_Pa": {"precursor": 10, "inhibitor": 100, "co-reactant": 100}}, "surfaces": {"Cu(111)": {"is": "bare Cu(111)", "work_function_eV": {"r²SCAN+rVV10": 4.94}}, "HfO₂": {"is": "amorphous HfO₂ with 6.7 OH per nm²", "note": "This is one patch of 1.2 nm² of one glass, whose sites differ from each other and from other patches'.", "slab's_band_edges_from_the_vacuum_eV": {"r²SCAN+rVV10": {"highest_filled": -5.69, "lowest_empty": -1.4}, "HSE06-D3(BJ)": {"highest_filled": -6.39, "lowest_empty": -1.07}}}}, "precursor_on_the_clean_surfaces": {"Cu(111)": {"cell": "1.48 nm², 108 atoms before the gas, 3×3 k-points and 540 eV", "whole_molecule": {"held_by": "no bond or hydrogen bond, going by distances", "shortest_distances_Å": {"its H to the face's Cu": 1.98}, "bader_charge_of_the_bound_molecule_e": 0.03, "binding_energy_eV": {"r²SCAN+rVV10": -1.19, "rev-vdW-DF2": -0.87, "optB88-vdW": -1.08, "spread": "0.32 eV (27%)"}, "vibrations": "calculated", "desorption": {"log10_prefactor_per_second_at_250_C": 18.1, "log10_rate_constant_per_second": {"r²SCAN+rVV10": [4.6, 7.2, 9.0], "rev-vdW-DF2": [8.3, 10.2, 11.5], "optB88-vdW": [5.9, 8.3, 9.8], "spread": [3.7, 3.0, 2.5]}}}, "fastest_reaction_by_r²SCAN+rVV10_at_250_C": {"equation": "Hf(MeCp)₂Me(OMe) → C₁₄H₁₉HfO* + H*, by C–H scission", "doubts": ["Some of these results are doubtful; see the notes after them."], "sort": "scission of one of its C–H bonds", "lengths_at_its_top_Å": {"C–H, parting": 1.7}, "bader_charge_of_the_gas's_atoms_at_its_end_e": -0.62, "reaction_energy_eV": {"r²SCAN+rVV10": -1.23, "rev-vdW-DF2": -0.53, "optB88-vdW": -0.6, "spread": "0.70 eV (57%)"}, "vibrations": "calculated", "log10_prefactor_per_second_at_250_C": 10.9, "notes_on_the_results": {"doubts": ["By r²SCAN+rVV10 at 250 °C its H could return within a second, so its rate holds only if that H is carried off.", "Its reaction energy is that of a lower form of the product, to which no way was calculated."]}}, "other_reactions": [{"equation": "Hf(MeCp)₂Me(OMe) → Hf(MeCp)₂(OMe)* + Me*", "doubts": ["Some of these results are doubtful; see the notes after them."], "notes_on_the_results": {"doubts": ["Its top is a constrained structure, and no saddle.", "At 250 °C its product mostly falls back."]}}]}}, "inhibitor_on_the_clean_surfaces": {"Cu(111)": {"cell": "0.88 nm², 64 atoms before the gas, 4×4 k-points and 510 eV", "whole_molecule": {"held_by": "1 bond between its N and the face's Cu", "shortest_distances_Å": {"its N to the face's Cu": 2.07}, "bader_charge_of_the_bound_molecule_e": 0.04, "binding_energy_eV": {"r²SCAN+rVV10": -0.98, "rev-vdW-DF2": -0.78, "optB88-vdW": -0.84, "spread": "0.20 eV (20%)"}, "vibrations": "calculated", "desorption": {"log10_prefactor_per_second_at_250_C": 16.4, "log10_rate_constant_per_second": {"r²SCAN+rVV10": [6.1, 8.1, 9.4], "rev-vdW-DF2": [8.5, 10.0, 11.0], "optB88-vdW": [7.7, 9.4, 10.5], "spread": [2.4, 1.9, 1.6]}}}, "fastest_reaction_by_r²SCAN+rVV10_at_250_C": {"equation": "pyridine → C₅H₄N* + H*, by C–H scission", "doubts": ["Some of these results are doubtful; see the notes after them."], "sort": "scission of one of its C–H bonds", "lengths_at_its_top_Å": {"C–H, parting": 1.57}, "bader_charge_of_the_gas's_atoms_at_its_end_e": -0.69, "reaction_energy_eV": {"r²SCAN+rVV10": -0.76, "rev-vdW-DF2": -0.35, "optB88-vdW": -0.32, "spread": "0.44 eV (58%)"}, "vibrations": "calculated", "log10_prefactor_per_second_at_250_C": 12.6, "notes_on_the_results": {"doubts": ["By r²SCAN+rVV10 at 250 °C its H could return within a second, so its rate holds only if that H is carried off."]}}}, "HfO₂": {"cell": "1.19 nm², 105 atoms before the gas, 1×1 k-points and 540 eV", "whole_molecule": {"held_by": "1 bond between its N and the face's Hf", "shortest_distances_Å": {"its N to the face's Hf": 2.52}, "bader_charge_of_the_bound_molecule_e": 0.04, "binding_energy_eV": {"r²SCAN+rVV10": -1.37, "rev-vdW-DF2": -1.19, "optB88-vdW": -1.4, "HSE06-D3(BJ)": -1.48, "ωB97M-V": -1.47, "spread": "0.29 eV (21%)"}, "vibrations": "calculated", "desorption": {"log10_prefactor_per_second_at_250_C": 17.0, "log10_rate_constant_per_second": {"r²SCAN+rVV10": [2.2, 5.1, 7.0], "rev-vdW-DF2": [4.3, 6.8, 8.4], "optB88-vdW": [1.8, 4.7, 6.7], "HSE06-D3(BJ)": [0.9, 4.0, 6.1], "ωB97M-V": [1.0, 4.1, 6.2], "spread": [3.4, 2.8, 2.3]}}}, "reactions": "None was found, of the sorts that are searched."}}, "inhibitor_layers": {"Cu(111)": {"form": "a layer of C₅H₄N from pyridine, held by N–Cu and C–Cu bonds (pyridine → C₅H₄N* + ½ H₂)", "molecules_in_the_cell": 7, "molecules_per_nm2": 4.7, "height_Å": 5.3, "bonds_to_the_face": {"C–Cu": {"for_each_molecule": 1.7, "mean_Å": 2.06}, "N–Cu": {"for_each_molecule": 1.0, "mean_Å": 2.0}}, "share_of_the_face_hidden_from_above": 0.95, "widest_opening_from_above_Å": 1.0, "widest_opening_with_one_missing_Å": 2.7, "energy_of_adding_the_first_eV": {"r²SCAN+rVV10": -0.44, "rev-vdW-DF2": -0.2, "optB88-vdW": -0.22, "spread": "0.24 eV (55%)"}, "loss_by_H₂O": {"equation": "C₅H₄N* + H₂O → pyridine + OH*", "doubts": ["Some of these results are doubtful; see the notes after them."], "reaction_energy_with_the_by_product_in_the_gas_eV": {"r²SCAN+rVV10": 0.17, "rev-vdW-DF2": 0.15, "optB88-vdW": 0.19, "spread": "0.04 eV (24%)"}, "vibrations": "calculated", "log10_rate_per_molecule_per_second": {"r²SCAN+rVV10": [-5.6, -4.2, -3.2], "rev-vdW-DF2": [-6.6, -5.0, -3.9], "optB88-vdW": [-5.8, -4.3, -3.3], "spread": [1.0, 0.8, 0.7]}, "notes_on_the_results": {"doubts": ["A stretch of its way has no located saddle, and a higher one may lie there."]}}, "notes_on_the_results": {"doubts": ["At 200 °C, with the inhibitor at 100 Pa and what it gives off at 0.1 Pa, this layer's free energy is about 0.8 eV a cell above that of a layer of 2 molecules, by r²SCAN+rVV10 and a lone molecule's thermal terms. So it would fill only with more of the inhibitor, or less of that gas."]}}, "HfO₂": {"form": "a layer of whole pyridine molecules (pyridine → pyridine*)", "doubts": ["Some of these results are doubtful; see the notes after them."], "molecules_in_the_cell": 2, "molecules_per_nm2": 1.7, "height_Å": 3.2, "bonds_to_the_face": {"N–Hf": {"for_each_molecule": 1.0, "mean_Å": 2.47}}, "share_of_the_face_hidden_from_above": 0.38, "widest_opening_from_above_Å": 7.4, "widest_opening_with_one_missing_Å": 9.1, "face's_protons_left_in_the_cell": {"O–H": 8}, "energy_of_adding_the_first_eV": {"r²SCAN+rVV10": -1.37, "rev-vdW-DF2": -1.19, "optB88-vdW": -1.4, "HSE06-D3(BJ)": -1.48, "ωB97M-V": -1.47, "spread": "0.29 eV (21%)"}, "notes_on_the_results": {"doubts": ["By r²SCAN+rVV10 this form wouldn't be taken up in 100 s at 100 Pa and then stay for a second, between 100 and 300 °C, so the layer may not form.", "The layer that we call full hides 38% of the face, not counting the face's own groups, and has an opening 7.4 Å wide. One more molecule can be added, and only our criterion on its energy stops the layer there."]}}}, "precursor_on_a_full_layer": {"Cu(111)": {"note": "These take the layer as given, though r²SCAN+rVV10 doesn't show it to stay at 350 °C.", "cell": "1.48 nm², with 178 atoms in the slab and its layer, 2×2 k-points and a cutoff of 540 eV", "not_searched": ["The clean face's reaction Hf(MeCp)₂Me(OMe) → C₁₄H₁₉HfO* + H*, by C–H scission wasn't searched here.", "The products of scission of its Hf–Me bond didn't keep their bonds as DFT relaxed them."], "whole_molecule": {"held_by": "no bond or hydrogen bond, going by distances", "shortest_distances_Å": {"its Hf to an inhibitor's H": 3.32}, "height_of_its_Hf_above_the_undisturbed_layer's_highest_heavy_atom_Å": 3.8, "bader_charge_of_the_bound_molecule_e": -0.01, "binding_energy_eV": {"r²SCAN+rVV10": -0.71, "rev-vdW-DF2": -0.61, "optB88-vdW": -0.89, "spread": "0.28 eV (39%)"}, "vibrations": "estimated", "desorption": {"log10_prefactor_per_second_at_250_C": 18.8, "log10_rate_constant_per_second": {"r²SCAN+rVV10": [11.6, 13.0, "at once"], "rev-vdW-DF2": [12.9, "at once", "at once"], "optB88-vdW": [9.5, 11.3, 12.5], "spread": [3.4, null, null]}}}}, "HfO₂": "It wasn't calculated, since this layer isn't shown to stay at any of these temperatures, by any of the methods."}, "precursor_on_a_layer_with_one_molecule_missing": {"HfO₂": "It wasn't calculated, since this layer isn't shown to stay at any of these temperatures, by any of the methods."}, "comparison": {"about": "These are calculated steps on ideal slabs, and no forecast of whether or where a film grows, even where the methods agree. A rule that we built on such steps called 22 of 50 published cases of selective deposition rightly (44%), where always saying “no selectivity” gets 25. What follows comes from the same states as the rates above. The precursor's uptake is how often an empty site gains it for at least a second. Where the bound molecule stays that long, every collision is assumed to count, less any that a calculated saddle before that state turns back. Otherwise it's the collisions times the chance of its likeliest reaction that leaves its central atom there. It has a range where a product can fall back or carry that atom off, or where the whole molecule, if it ignored its neighbours, would fill most sites but leaves within a second, as the further step that uses that state up takes a second or no time. Where r²SCAN+rVV10 has a by-product leave within that second, its calculated exit is the further step, and gives no range. By our own criterion the inhibitor stays where a lone molecule takes the layer's form within 100 s at 100 Pa, and then can't return to the gas within a second. A form that loses an H to a metal, or an acidic one to a bare metallic nitride's N or a metal's adsorbed O (whose hop to the metal is assumed), stays instead unless it's over 0.2 eV uphill in free energy, with that H adsorbed or gone as H₂ at 0.1 Pa, and always where we lack the H's energy. The layer is then taken to be complete, unless heat removes one of its molecules, or takes one over the top of a scission on a metal (other than a β hydrogen's), within a second, which may only thin it, and the precursor then has no rate. Nor has it where a form that wouldn't last crosses such a top, or loses one of two fragments other than H, sooner than it returns to the gas. Otherwise, where no form stays the surface is taken to be clean, though a few molecules may still break there, and where only another form does, whose layer wasn't calculated, the precursor has no rate. A layer is full by our own cut-off on what a further molecule gains, and a missing molecule's site is as it was before the inhibitor came. Further bonds, cross-links and reactions of a molecule's leftover ligands are left out, and only a few sorts of loss were searched. A form that has given off a by-product is assumed not to return, though on a hydroxylated oxide it might, by taking a neighbouring OH's proton.", "the_inhibitor's_fate": {"Cu(111)": {"note": "These leave out its decomposition, which has no calculated rate.", "r²SCAN+rVV10": ["stays but may not fill its layer", "stays only if its by-product can't return", "doesn't stay"], "rev-vdW-DF2": ["doesn't stay", "doesn't stay", "doesn't stay"], "optB88-vdW": ["doesn't stay", "doesn't stay", "doesn't stay"]}, "HfO₂": {"r²SCAN+rVV10": ["doesn't stay", "doesn't stay", "doesn't stay"], "rev-vdW-DF2": ["doesn't stay", "doesn't stay", "doesn't stay"], "optB88-vdW": ["doesn't stay", "doesn't stay", "doesn't stay"], "HSE06-D3(BJ)": ["doesn't stay", "doesn't stay", "doesn't stay"], "ωB97M-V": ["doesn't stay", "doesn't stay", "doesn't stay"]}}, "log10_of_the_precursor's_uptake_on_Cu(111)_over_that_on_HfO₂": {"without the inhibitor": {"r²SCAN+rVV10": ["-5.3 to 1.2", "-3.3 to 1.7", "-2.9 to 1.4"], "rev-vdW-DF2": ["-7.8 to 0.4", "-6.5 to 0.2", "-5.3 to 0.3"], "optB88-vdW": ["-10.3 to -1.0", "-9.7 to -0.9", "-6.5 to -0.9"], "spread": [5.0, 6.4, 3.6]}}, "at_250_C": {"the inhibitor": "By r²SCAN+rVV10, on Cu(111) the inhibitor stays only if its by-product can't return, and on HfO₂ it doesn't stay. On Cu(111) the layer's form lasts only if the H that it loses is carried off. On Cu(111) the full layer's free energy is about 1.2 eV a cell above that of the clean face, with its by-product at 0.1 Pa, so it may not fill. On Cu(111) no rate is given for the layer's loss by heat. By rev-vdW-DF2 and optB88-vdW, on Cu(111) it doesn't stay.", "without the inhibitor": "By r²SCAN+rVV10, on Cu(111) the precursor is taken up by reacting (Hf(MeCp)₂Me(OMe) → C₁₄H₁₉HfO* + H*, by C–H scission), at about 10^-2 s⁻¹, or at very roughly 10^3 s⁻¹ if the product of another path (Hf(MeCp)₂Me(OMe) → Hf(MeCp)₂(OMe)* + Me*), which can fall back, is used up at once. On Cu(111) that holds only if the H that it loses doesn't return. On HfO₂ the precursor is taken up by reacting (O–H* + Hf(MeCp)₂Me(OMe) → O–Hf(MeCp)₂Me* + MeOH), at about 10^1 s⁻¹. On HfO₂ that reaction may have an easier way than the one that is given, so the rate may be too low. Its calculated uptake is left undecided between the two by all 3 methods."}}}